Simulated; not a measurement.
{"formula": "Hf2TiAlN", "space_group": "P4/mmm", "property": "plasma frequency and Fermi velocity", "method": {"name": "r²SCAN", "program": "The DFT code and BoltzTraP2 26.3.1", "known_error": "In our tests on 28 metals, its plasma frequencies missed the measured ones by 13% in the median and were mostly too high, most of all in the magnets Fe and FeSn, at 1.7 and 2.6 times the measured."}, "notes": ["BoltzTraP2 interpolated the bands from 792 irreducible k-points. The sums over the Fermi surface are at 300 K, without spin–orbit coupling. The plasma frequency is Drude's, unscreened. All electrons are taken to have one mean free path λ, which isn't calculated. Correlations that make electrons heavier are left out.", "These are the figures of the magnetic order that is given, and can change much with that order."], "caution": "The crystal's structure or ground state is in some doubt; see the notes after the results.", "structure": {"cell": {"a": 4.448, "c": 4.016}, "sites": [["Hf", "2e", 0, 0.5, 0.5], ["Ti", "1a", 0, 0, 0], ["Al", "1c", 0.5, 0.5, 0], ["N", "1b", 0, 0, 0.5]], "relaxed_in": "r²SCAN", "starting_structure": "a calculated one from the Alexandria database"}, "values": {"plasma_frequency_eV": 2.25, "rms_fermi_velocity_1e5_m_per_s": 3.24, "resistivity_times_mean_free_path_1e-16_ohm_m2": 33.1, "lowest_plasma_frequency_eV": 2.08, "highest_plasma_frequency_eV": 2.55, "resistivity_times_mean_free_path_along_best_axis_1e-16_ohm_m2": 24.7, "resistivity_times_mean_free_path_along_worst_axis_1e-16_ohm_m2": 39.8}, "ground_state": {"method": "r²SCAN", "program": "dft", "energy_above_hull_meV_per_atom": 110, "magnetic_order": "antiferromagnetic"}, "notes_on_the_results": {"notes": ["The plasma frequency is 2.08 eV in the ab plane and 2.55 along c, with a root mean square of 2.25. On their own k-mesh, these sums have 0.29 states per eV and atom at the Fermi level.", "The resistivity times λ is 39.8 × 10⁻¹⁶ Ω m² in the ab plane and 24.7 along c, with a harmonic mean of 33.1.", "The remaining notes are on the crystal's structure and ground state.", "Only some starts reach its moments, and DFT often gives such a metal moments that the real one lacks, so this one's may not be real."]}, "run_times": {"this_property": ["r²SCAN single point with band energies, 7 runs (10 atoms, 576 k-points, spin-polarised): from 22 s (bands at 60 k-points) to 64 s (bands at 320 k-points) on 16 vCPUs, summing to 3.8 min.", "BoltzTraP2, band interpolation and Boltzmann transport, 4 runs (10 atoms): from 5 s (16 bands, 60 irreducible k-points) to 13 s (18 bands, 792 irreducible k-points) on 4 vCPUs (AMD EPYC), summing to 30 s.", "Together these used 63 vCPU-minutes."]}}